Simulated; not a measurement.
{"formula": "Ca5Rh2Au2", "space_group": "Cmce", "property": "electric field gradients and quadrupole couplings", "method": {"name": "r²SCAN", "program": "dft", "known_error": "These runs use's own PAW data, which differ from the ground state's."}, "notes": ["The gradients are for atoms at rest. Vzz is the tensor's principal value of largest size. A coupling is the size of eQVzz/h, for the isotope's tabulated quadrupole moment Q (Stone, IAEA, INDC(NDS)-0833, 2021). A site's number counts its element's sites in the structure's order.", "Spin–orbit coupling is left out, which can move the gradients at and beside Au. In our tests it moved some heavy elements' by next to nothing, and Bi's in Bi₂Se₃ by over half."], "caution": "Some of these results are doubtful; see the notes after them.", "values": {"sites": {"Ca1": {"Vzz_1e21_V_per_m2": 2.5, "asymmetry": 0.09, "isotope": "43Ca", "quadrupole_coupling_size_MHz": 2.46, "highest_NQR_line_MHz": 0.528}, "Ca2": {"Vzz_1e21_V_per_m2": 0.25, "asymmetry": 0.62, "isotope": "43Ca", "quadrupole_coupling_size_MHz": 0.247, "highest_NQR_line_MHz": 0.051}, "Rh": {"Vzz_1e21_V_per_m2": 1.6, "asymmetry": 0.26}, "Au": {"Vzz_1e21_V_per_m2": -3.85, "asymmetry": 0.87, "Vzz_axis": "at 26° to its shortest bond (to Ca)", "isotope": "197Au", "quadrupole_coupling_size_MHz": 50.9, "highest_NQR_line_MHz": 28.5}}}, "structure": {"cell": {"a": 15.305, "b": 7.634, "c": 7.611}, "sites": [["Ca", "4a", 0, 0, 0], ["Ca", "16g", 0.1309, 0.1721, 0.3314], ["Rh", "8f", 0, 0.1211, 0.6197], ["Au", "8d", 0.2066, 0, 0]], "relaxed_in": "r²SCAN", "starting_structure": "a calculated one from the Alexandria database"}, "ground_state": {"method": "r²SCAN", "program": "dft", "energy_above_hull_meV_per_atom": 52, "magnetic_order": "none"}, "notes_on_the_results": {"notes": ["By Löwdin's projections in the DFT code, Au's d orbitals hold 9.74 electrons, and dxy + dx²−y² − (dxz + dyz)/2 − dz² is −0.01, with z along the axis of Vzz. These counts move charge from anions to cations, so they compare only between sites with like neighbours, and to about 0.03 electron. A positive imbalance makes Vzz more positive, but uneven p orbitals, which aren't counted, often outweigh it.", "The gradient at Au is less sure than the known error says. Those of linear gold(I) were 11 to 38% too small, and those of square-planar gold(III) up to 1.9 mm/s off, most of all where the measured one is near zero.", "At Ca1, Ca2 and Rh, a coarser mesh of k-points may change the gradient by up to a quarter, or by 0.04 × 10²¹ V/m² where it is small.", "Where the asymmetry is near 1, Vzz's sign and axis say little."]}, "run_times": {"this_property": ["r²SCAN single point with electric field gradients (18 atoms, 432 k-points): 4.2 min on 4 vCPUs (Intel Xeon).", "r²SCAN single point with electric field gradients on a coarser k-mesh as a check (18 atoms, 200 k-points): 1.7 min on 4 vCPUs (Intel Xeon).", "r²SCAN single point (18 atoms, 200 k-points): 37 s on 16 vCPUs (Intel Xeon).", "Together these used 33 vCPU-minutes."]}}